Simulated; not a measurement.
{"formula": "CeCu2Zn3", "space_group": "P6/mmm", "property": "magnetic ground state among collinear orders", "method": {"name": "r²SCAN", "program": "dft", "known_error": "On compounds of Ce, Yb and the actinides in our tests, it told rightly whether a magnet has a net moment or is an antiferromagnet in 29 of 41, and gave moments to 30 of 43 that have no magnetic order."}, "notes": ["The moments are spins alone, and a site's is that within a sphere whose radius is about 0.4 of its atom's shortest bond.", "r²SCAN leaves the 4f electron of trivalent Ce at the Fermi level, which can make an insulator a metal. A partly filled 4f shell has several states in r²SCAN, and a calculation can end in one that is up to 0.1 eV per atom above the lowest.", "r²SCAN can give a metal moments that are too large, or that the real one lacks, and can choose the wrong order.", "The moment on Ce is the spin alone, without the orbital moment, which opposes the spin and is usually larger."], "caution": "Some of these results are doubtful; see the notes after them.", "structure": {"cell": {"a": 5.199, "c": 4.198}, "sites": [["Ce", "1a", 0, 0, 0], ["Cu", "2c", "1/3", "2/3", 0], ["Zn", "3g", 0.5, 0, 0.5]], "relaxed_in": "r²SCAN", "starting_structure": "a measured one from the Crystallography Open Database"}, "values": {"magnetic_order": "antiferromagnetic", "kind_of_order_is_decided_in_this_method": true, "net_moment_μB_per_formula_unit": 0.0, "site_moments_μB": {"Ce": [0.9, -0.9]}, "list_of_orders_from_another_structure_or_filling": [{"order": "the ground state's order (spins opposed in none of the Ce–Ce pairs at 4.19 Å and 2/3 at 5.17 Å)", "energy_meV_per_magnetic_atom": -72}, {"order": "spins opposed in all of the Ce–Ce pairs at 4.19 Å and 2/3 at 5.17 Å", "energy_meV_per_magnetic_atom": -48}, {"order": "spins opposed in all of the Ce–Ce pairs at 4.19 Å and none at 5.17 Å", "energy_meV_per_magnetic_atom": -0.8}, {"order": "parallel spins", "energy_meV_per_magnetic_atom": 0}]}, "ground_state": {"method": "r²SCAN", "program": "dft", "energy_above_hull_meV_per_atom": 0}, "notes_on_the_results": {"notes": ["By their coarse meshes of k-points, the list's energies can be several meV off.", "Spins are parallel out to 4.20 Å, and opposed in 2/3 of the Ce–Ce pairs at 5.20 Å and in 2/3 at 6.68 Å. The spins form alternating (100) layers, 4.5 Å apart.", "This is the lowest state found from five collinear starts. The list's distances and energies, per Ce, are from rougher runs with fewer k-points, on the structure to which parallel spins first relaxed. With the two compared states relaxed and with the full k-points, this state lies 15.0 meV per Ce below parallel spins. The list leaves out the state without moments, which lies at +72.", "Parallel spins gain 66 meV per Ce by a distortion that changes the crystal's symmetry, to which an opposed order led, and the comparison allows for that. Much of that gain may come from another filling of the f orbitals, and not from the atoms' moves.", "The list is from before parallel spins gained 66 meV per Ce, so its differences hold much of that gain, and aren't couplings of the spins."]}}